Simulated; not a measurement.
{"formula": "Ag3Sc3HfTe8", "space_group": "R-3m", "property": "electric field gradients and quadrupole couplings", "method": {"name": "r²SCAN+rVV10", "program": "dft", "known_error": "In our tests on 74 crystals, 83 quadrupole couplings of various elements lay typically 10% from the measured ones, and within 25% four times in five, though small ones can be far off."}, "notes": ["The gradients are for atoms at rest. Vzz is the tensor's principal value of largest size. A coupling is the size of eQVzz/h, for the isotope's tabulated quadrupole moment Q (Stone, IAEA, INDC(NDS)-0833, 2021). A site's number counts its element's sites in the structure's order.", "Spin–orbit coupling is left out, which can move the gradients at and beside Hf and Te. In our tests it moved some heavy elements' by next to nothing, and Bi's in Bi₂Se₃ by over half.", "The remaining notes are on the crystal's structure and ground state.", "The ground state's two gaps alone don't show whether spin–orbit coupling has inverted the bands.", "r²SCAN+rVV10 puts Cu's and Ag's filled d levels too high, so such a compound's gap is typically 0.6 to 1.1 eV too narrow, and can close.", "With spin–orbit coupling a gap in r²SCAN+rVV10 is usually too narrow, unless the bands are inverted, so it needn't be nearer the real one than the gap without."], "structure": {"cell": {"a": 8.287, "c": 21.078}, "sites": [["Ag", "9d", 0.5, 0, 0.5], ["Sc", "9e", 0.5, 0, 0], ["Hf", "3a", 0, 0, 0], ["Te", "6c", 0, 0, 0.2527], ["Te", "18h", 0.1657, 0.8343, 0.0799]], "relaxed_in": "r²SCAN+rVV10", "starting_structure": "a calculated one from the Alexandria database"}, "values": {"sites": {"Ag": {"Vzz_1e21_V_per_m2": 0.58, "asymmetry": 0.78}, "Sc": {"Vzz_1e21_V_per_m2": -0.57, "asymmetry": 0.13, "Vzz_axis": "at 50° to its shortest bond (to Te)", "isotope": "45Sc", "quadrupole_coupling_size_MHz": 3.02, "highest_NQR_line_MHz": 0.646}, "Hf": {"Vzz_1e21_V_per_m2": -4.41, "asymmetry": 0.0, "isotope": "177Hf", "quadrupole_coupling_size_MHz": 359, "highest_NQR_line_MHz": 77.0}, "Te1": {"Vzz_1e21_V_per_m2": 2.27, "asymmetry": 0.0}, "Te2": {"Vzz_1e21_V_per_m2": -4.15, "asymmetry": 0.54}}}, "ground_state": {"method": "r²SCAN+rVV10", "program": "dft", "energy_above_hull_meV_per_atom": 61, "magnetic_order": "none"}, "notes_on_the_results": {"notes": ["Among the atoms of Sc, Vzz lies along 3 different directions."]}, "run_times": {"this_property": ["r²SCAN+rVV10 single point with electric field gradients (15 atoms, 98 k-points): 34 s on 4 vCPUs (AMD EPYC)."]}}